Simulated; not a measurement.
{"formula": "DyAl3(BO3)4", "space_group": "R32", "property": "electric field gradients and quadrupole couplings", "method": {"name": "r²SCAN", "program": "our DFT code", "known_error": "In our tests on 74 crystals, 83 quadrupole couplings of various elements lay typically 10% from the measured ones, and within 25% four times in five, though small ones can be far off."}, "notes": ["The gradients are for atoms at rest. Vzz is the tensor's principal value of largest size. A coupling is the size of eQVzz/h, for the isotope's tabulated quadrupole moment Q (Stone, IAEA, INDC(NDS)-0833, 2021). A site's number counts its element's sites in the structure's order.", "Any hyperfine field from the 4f moments of Dy is left out.", "The remaining notes are on the crystal's structure and ground state.", "Dy is calculated as trivalent, with its 4f electrons held in the core, so their moment and levels are left out. Its PAW file is pslibrary's, regenerated with an added f projector that was set by agreement with VASP.", "The gap in r²SCAN is usually too narrow, but the 4f levels that are left out, above all Pr's and Tb's, can really lie inside a wide gap, and make the real one narrower still."], "caution": "Some of these results are doubtful; see the notes after them.", "values": {"sites": {"Dy": {"Vzz_1e21_V_per_m2": null}, "Al": {"Vzz_1e21_V_per_m2": -0.34, "asymmetry": 0.49, "Vzz_axis": "at 46° to its shortest bond (to O)", "isotope": "27Al", "quadrupole_coupling_size_MHz": 1.21, "highest_NQR_line_MHz": 0.346}, "B1": {"Vzz_1e21_V_per_m2": 2.98, "asymmetry": 0.0, "isotope": "11B", "quadrupole_coupling_size_MHz": 2.93, "highest_NQR_line_MHz": 1.46}, "B2": {"Vzz_1e21_V_per_m2": 2.84, "asymmetry": 0.07, "isotope": "11B", "quadrupole_coupling_size_MHz": 2.79, "highest_NQR_line_MHz": 1.4}, "O1": {"Vzz_1e21_V_per_m2": -6.2, "asymmetry": 0.87, "isotope": "17O", "quadrupole_coupling_size_MHz": 3.84, "highest_NQR_line_MHz": 1.04}, "O2": {"Vzz_1e21_V_per_m2": -8.36, "asymmetry": 0.65, "isotope": "17O", "quadrupole_coupling_size_MHz": 5.17, "highest_NQR_line_MHz": 1.45}, "O3": {"Vzz_1e21_V_per_m2": -6.4, "asymmetry": 0.92, "isotope": "17O", "quadrupole_coupling_size_MHz": 3.96, "highest_NQR_line_MHz": 1.06}}}, "structure": {"cell": {"a": 9.283, "c": 7.219}, "sites": [["Dy", "3a", 0, 0, 0], ["Al", "9d", 0.5557, 0, 0], ["B", "3b", 0, 0, 0.5], ["B", "9e", 0.4431, 0, 0.5], ["O", "9e", 0.5914, 0, 0.5], ["O", "9e", 0.8512, 0, 0.5], ["O", "18f", 0.0331, 0.2169, 0.1879]], "relaxed_in": "r²SCAN", "starting_structure": "a measured one from the Crystallography Open Database"}, "ground_state": {"method": "r²SCAN", "program": "our DFT code", "energy_above_hull_meV_per_atom": 0, "magnetic_order_without_4f_moments": "none"}, "notes_on_the_results": {"notes": ["In 10²¹ V/m², Vzz comes out as −9.94 (asymmetry 0.00) at Dy. That isn't given as a value, since the 4f electrons are frozen as a round shell, which leaves out their own gradient.", "By Löwdin's projections, Al's p orbital along the axis of Vzz holds 0.42 electrons, and the two across it 0.39 each on average. These counts move charge from anions to cations, so they compare only between sites with like neighbours, and to about 0.03 electron. In our tests an imbalance of under 0.2 electron followed the gradient poorly.", "Where the asymmetry is near 1, Vzz's sign and axis say little."]}, "run_times": {"this_property": ["Our DFT code, r²SCAN single point with electric field gradients (20 atoms, 208 k-points): 22 s on 4 vCPUs (AMD EPYC).", "Our DFT code, r²SCAN single point (20 atoms, 208 k-points): 17 s on 4 vCPUs (AMD EPYC).", "Together these used 2.6 vCPU-minutes."]}}